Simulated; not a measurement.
{"material": "AuGa₂ on AlAs(001)", "family": "semiconductors under one contact", "design": {"semiconductor": "AlAs", "face": "(001)", "contact": "AuGa2"}, "name": "AuGa₂ on AlAs(001)", "semiconductor": "AlAs", "semiconductor_face": "(001)", "contact": "AuGa2", "contact_structure": "fluorite type", "contact_space_group": "Fm-3m", "spin": "none, so any magnetic order is left out", "terminating_element": null, "segregated_element": null, "method": "Periodic cells of alternating semiconductor and contact, each with two interfaces and its own orientation of the contact, which takes the strain. The learned potential PET-MAD chose each cell's endings and arrangement. Our DFT code then relaxed all but the semiconductor's middle in r²SCAN (PAW, 480 eV). A barrier joins r²SCAN's Fermi level to the bulk's HSE06 band edges through the electrostatic potential in that middle, with spin–orbit coupling in the valence edge. It and the interface energy are means of the cell's two interfaces. The interface energy is against the bulk semiconductor and the strained contact, whose strain energy is the learned potential's, at the chemical potentials given, which are in the middle of any range that is left free, and against the pure element for any added atoms. That with no reservoir has each cell at the potentials that favour it least, of those that the two crystals allow. A relaxation has settled once its forces are under 0.12 eV/Å and the next step promises under 0.03 eV, or once they are under 0.35 eV/Å and two steps have gained under 0.03 eV.", "check_against_measurements": {"summary": "The calculated electron barriers were compared with 84 published values, for cleanly laid metals and a few silicides on 16 semiconductors, and their difference between two semiconductors under one contact was 0.42 eV off (root mean square), or 0.38 eV without two partly finished cases. Diamond, SiC, GaN and ZnO were then set aside, as their barriers had been 0.6 to 1.2 eV off in separate checks of changing the contact, and on the other eleven it was 0.30 eV off, against 0.58 eV for predicting none, with barriers that were 0.16 eV too low on average, and nearly 0.4 eV on ZnS, ZnTe and CdTe. The difference between two contacts on one III–V crystal was worse than predicting none, and so was that between two nitrides or other such compounds on Si or Ge. On Ge, counting a later comparison, six of the seven contacts that were calculated under 0.35 eV measure 0.49 to 0.60. The ordered alloys, InAs, GaSb, AlSb, AlP, BP, BAs, BeTe, CdSe, the polar faces of CdS, compound contacts on any of these but Si and Ge, hole barriers, interface energies and the effect of changing the face are unchecked.", "properties": {"electron barrier": {"bar": "missed, with an error in a change of 0.42 eV, against a bar of 0.40 and 1.50 for predicting no change, once two partly finished cases are counted", "least_change_taken_as_resolved": "0.45 eV"}}, "failed": {"a barrier's change between two contacts on one III–V crystal": "an error in a change of 0.22 eV, against a bar of 0.40 and 0.17 for predicting no change", "a barrier's change between two nitrides or other such compounds on Si or Ge": "an error in a change of 0.36 eV, against a bar of 0.40 and 0.26 for predicting no change"}}, "notes": ["arsenic's chemical potential is against its layers as r²SCAN relaxed them, which lie much further apart than in grey arsenic", "every interface is clean and at 0 K; the search lets the outer 3 to 4 Å of each crystal mix, which for a reactive metal can take up most or all of the contact, as that may be only 11 Å thick", "the search is short and can miss the lowest arrangement, and the barriers have no image lowering or band bending", "the k-mesh is shifted to leave out the zone's centre, so states at a band's very edge aren't sampled; a negative barrier means that the Fermi level lies in the band, and its size is rough", "VASP supplied the band edges' small steps from the k-mesh to the true extrema, and the spin–orbit shift"], "caution": "Some of these results are doubtful; see the notes after them.", "electron_barrier_eV": 1.08, "hole_barrier_eV": 0.91, "hse06_band_gap_eV": 1.99, "interface_energy_J_per_m2": 0.67, "interface_energy_with_no_reservoir_J_per_m2": 0.96, "values_are": "means over the cells", "cells_without_a_result": 0, "barrier_standard_error_eV": 0.07, "barrier_standard_error_is": "from the 0.14 eV by which such a contact's cells usually scatter", "chemical_potentials_against_the_elements_eV": {"Al": -0.63, "As": -0.63, "Au": -0.34, "Ga": -0.17}, "cells": [{"contact_face": "(100)", "contact_strains_percent": [4.0, 4.0], "area_angstrom2": 80.6, "formula": "Al40As45Au16Ga34", "electron_barrier_eV": 1.13, "hole_barrier_eV": 0.86, "interface_energy_J_per_m2": 0.65, "k_mesh": [4, 4, 1], "largest_force_eV_per_angstrom": 0.062, "relaxation_settled": true, "thickest_mixed_layer_angstrom": 0.0, "contact_atoms": 50, "contact_atoms_over_3.6_angstrom_from_the_semiconductors": 36, "structure_from_the_learned_potential": {"lattice_angstrom": [[4.014, 8.028, 0.0], [-8.028, 4.014, 0.0], [1.002, -0.991, 36.467]], "species": ["Ga", "Ga", "Ga", "Ga", "Ga", "Ga", "Ga", "Ga", "Au", "Au", "Au", "Au", "Ga", "Ga", "Ga", "Ga", "Ga", "As", "As", "As", "As", "As", "Al", "Al", "Al", "Al", "Al", "As", "As", "As", "As", "As", "Al", "Al", "Al", "Al", "Al", "As", "As", "As", "As", "As", "Al", "Al", "Al", "Al", "Al", "As", "As", "As", "As", "As", "Al", "Al", "Al", "Al", "Al", "As", "As", "As", "As", "As", "Al", "Al", "Al", "Al", "Al", "As", "As", "As", "As", "As", "Al", "Al", "Al", "Al", "Al", "As", "As", "As", "As", "As", "Al", "Al", "Al", "Al", "Al", "As", "As", "As", "As", "As", "Al", "Al", "Al", "Al", "Al", "As", "As", "As", "As", "As", "Ga", "Ga", "Ga", "Ga", "Ga", "Au", "Au", "Au", "Au", "Ga", "Ga", "Ga", "Ga", "Ga", "Ga", "Ga", "Ga", "Au", "Au", "Au", "Au", "Ga", "Ga", "Ga", "Ga", "Ga", "Ga", "Ga", "Ga", "Au", "Au", "Au", "Au"], "cartesian_positions_angstrom": [[3.502, 7.902, -15.443], [0.503, 4.148, -15.431], [-5.94, 5.495, -15.404], [-2.09, 2.532, -15.425], [-0.664, 9.688, -15.351], [-3.35, 6.384, -15.334], [-3.655, 9.308, -15.252], [-0.359, 6.753, -15.256], [-6.248, 3.299, -14.246], [-1.796, 4.722, -14.252], [-5.362, 7.689, -14.185], [1.342, 8.378, -14.185], [-4.022, 4.009, -12.977], [0.369, 3.993, -12.775], [3.624, 8.05, -12.774], [-3.292, 8.059, -12.602], [-0.727, 7.987, -12.604], [-4.022, 5.985, -11.403], [-4.004, 2.035, -11.405], [0.0, 2.007, -11.382], [-3.998, 10.089, -11.351], [-0.014, 5.964, -11.348], [-2.023, 2.014, -9.962], [-6.004, 6.013, -9.962], [-1.975, 10.127, -9.944], [2.007, 6.019, -9.94], [-2.038, 5.926, -9.941], [-2.009, 8.028, -8.6], [2.01, 8.033, -8.534], [2.002, 4.006, -8.534], [-2.018, 3.974, -8.481], [-6.011, 4.052, -8.482], [-0.019, 8.026, -7.131], [-3.996, 8.029, -7.13], [4.006, 8.031, -7.091], [0.007, 4.01, -7.09], [-4.015, 4.014, -7.062], [-0.004, 10.017, -5.675], [-4.01, 6.036, -5.675], [-4.013, 10.026, -5.685], [0.0, 2.006, -5.668], [-0.0, 6.029, -5.685], [2.007, 6.021, -4.257], [-2.007, 2.007, -4.257], [-2.007, 6.021, -4.257], [-2.007, 10.034, -4.257], [-6.021, 6.021, -4.257], [2.007, 8.028, -2.838], [-2.007, 4.014, -2.838], [-2.007, 8.028, -2.838], [-6.021, 4.014, -2.838], [2.007, 4.014, -2.838], [-4.014, 8.028, -1.419], [4.014, 8.028, -1.419], [0.0, 4.014, -1.419], [0.0, 8.028, -1.419], [-4.014, 4.014, -1.419], [-4.014, 10.034, 0.0], [0.0, 2.007, 0.0], [0.0, 6.021, 0.0], [-4.014, 2.007, 0.0], [-4.014, 6.021, 0.0], [-2.007, 6.021, 1.419], [-2.007, 10.034, 1.419], [-6.021, 6.021, 1.419], [2.007, 6.021, 1.419], [-2.007, 2.007, 1.419], [-2.007, 8.028, 2.838], [-6.021, 4.014, 2.838], [2.007, 4.014, 2.838], [2.007, 8.028, 2.838], [-2.007, 4.014, 2.838], [0.0, 4.014, 4.257], [0.0, 8.028, 4.257], [-4.014, 4.014, 4.257], [-4.014, 8.028, 4.257], [0.0, 0.0, 4.257], [0.007, 6.021, 5.686], [-3.996, 2.002, 5.675], [-4.014, 6.02, 5.669], [-4.029, 10.038, 5.674], [-0.008, 2.006, 5.685], [-2.006, 10.034, 7.061], [-6.016, 6.027, 7.091], [-2.012, 6.014, 7.091], [2.006, 6.038, 7.129], [-2.005, 1.987, 7.13], [-2.045, 8.038, 8.481], [-5.981, 4.001, 8.482], [-2.012, 4.017, 8.533], [-6.011, 8.022, 8.534], [2.007, 8.025, 8.602], [-0.095, 8.061, 9.943], [0.002, 4.015, 9.937], [-7.933, 3.98, 9.944], [-4.02, 3.996, 9.96], [-4.005, 8.044, 9.962], [-0.06, 6.036, 11.348], [0.057, 1.992, 11.345], [-0.034, 10.045, 11.409], [-4.012, 6.018, 11.38], [-3.982, 10.022, 11.411], [1.961, 6.76, 12.594], [-1.968, 1.289, 12.602], [-2.032, 5.645, 12.781], [-5.999, 6.404, 12.766], [-2.007, 10.04, 12.983], [-5.649, 8.695, 14.152], [-2.37, 3.351, 14.183], [-1.283, 7.809, 14.249], [-6.73, 4.241, 14.25], [0.739, 6.358, 15.26], [-0.729, 1.668, 15.254], [0.343, 9.377, 15.367], [-4.372, 10.708, 15.334], [-3.472, 8.134, 15.417], [-4.542, 3.952, 15.417], [-6.162, 6.553, 15.426], [-1.868, 5.509, 15.442], [-4.017, 6.053, 16.899], [0.016, 4.04, 16.665], [-2.023, 10.044, 16.81], [2.005, 8.026, 16.893], [-3.047, 8.084, 18.308], [-6.038, 7.126, 18.237], [1.018, 5.983, 18.238], [-1.975, 4.996, 18.24], [-4.998, 3.987, 18.236], [-4.041, 10.992, 18.235], [-1.011, 2.082, 18.164], [0.006, 9.073, 18.24], [-2.997, 3.029, 19.686], [-7.03, 5.041, 19.549], [-0.999, 7.032, 19.565], [-5.033, 9.053, 19.834]]}, "structure_relaxed_in_r2scan": {"lattice_angstrom": [[4.014, 8.028, 0.0], [-8.028, 4.014, 0.0], [0.947, -0.987, 36.466]], "species": ["Ga", "Ga", "Ga", "Ga", "Ga", "Ga", "Ga", "Ga", "Au", "Au", "Au", "Au", "Ga", "Ga", "Ga", "Ga", "Ga", "As", "As", "As", "As", "As", "Al", "Al", "Al", "Al", "Al", "As", "As", "As", "As", "As", "Al", "Al", "Al", "Al", "Al", "As", "As", "As", "As", "As", "Al", "Al", "Al", "Al", "Al", "As", "As", "As", "As", "As", "Al", "Al", "Al", "Al", "Al", "As", "As", "As", "As", "As", "Al", "Al", "Al", "Al", "Al", "As", "As", "As", "As", "As", "Al", "Al", "Al", "Al", "Al", "As", "As", "As", "As", "As", "Al", "Al", "Al", "Al", "Al", "As", "As", "As", "As", "As", "Al", "Al", "Al", "Al", "Al", "As", "As", "As", "As", "As", "Ga", "Ga", "Ga", "Ga", "Ga", "Au", "Au", "Au", "Au", "Ga", "Ga", "Ga", "Ga", "Ga", "Ga", "Ga", "Ga", "Au", "Au", "Au", "Au", "Ga", "Ga", "Ga", "Ga", "Ga", "Ga", "Ga", "Ga", "Au", "Au", "Au", "Au"], "cartesian_positions_angstrom": [[3.486, 7.895, -15.422], [0.492, 4.18, -15.398], [-5.859, 5.483, -15.403], [-2.115, 2.545, -15.448], [-0.667, 9.707, -15.343], [-3.319, 6.416, -15.289], [-3.624, 9.315, -15.26], [-0.347, 6.744, -15.249], [-6.25, 3.313, -14.223], [-1.818, 4.701, -14.208], [-5.374, 7.734, -14.173], [1.341, 8.387, -14.15], [-4.036, 4.013, -12.956], [0.342, 4.002, -12.772], [3.662, 8.055, -12.787], [-3.286, 8.044, -12.609], [-0.748, 7.98, -12.614], [-4.022, 5.977, -11.385], [-4.016, 2.036, -11.402], [-0.008, 2.009, -11.386], [-4.026, 10.07, -11.355], [-0.004, 5.981, -11.332], [-2.029, 2.014, -9.961], [-6.015, 6.015, -9.956], [-1.997, 10.117, -9.946], [2.004, 6.02, -9.925], [-2.031, 5.927, -9.932], [-2.012, 8.026, -8.59], [2.008, 8.038, -8.53], [2.001, 4.004, -8.526], [-2.017, 3.971, -8.477], [-6.018, 4.047, -8.486], [-0.019, 8.028, -7.131], [-4.0, 8.026, -7.128], [4.004, 8.031, -7.092], [0.006, 4.008, -7.089], [-4.018, 4.011, -7.068], [-0.006, 10.018, -5.676], [-4.01, 6.033, -5.677], [-4.013, 10.027, -5.687], [0.0, 2.006, -5.669], [-0.002, 6.029, -5.687], [2.007, 6.021, -4.257], [-2.007, 2.007, -4.257], [-2.007, 6.021, -4.257], [-2.007, 10.034, -4.257], [-6.021, 6.021, -4.257], [2.007, 8.028, -2.838], [-2.007, 4.014, -2.838], [-2.007, 8.028, -2.838], [-6.021, 4.014, -2.838], [2.007, 4.014, -2.838], [-4.014, 8.028, -1.419], [4.014, 8.028, -1.419], [0.0, 4.014, -1.419], [0.0, 8.028, -1.419], [-4.014, 4.014, -1.419], [-4.014, 10.034, 0.0], [0.0, 2.007, 0.0], [0.0, 6.021, 0.0], [-4.014, 2.007, 0.0], [-4.014, 6.021, 0.0], [-2.007, 6.021, 1.419], [-2.007, 10.034, 1.419], [-6.021, 6.021, 1.419], [2.007, 6.021, 1.419], [-2.007, 2.007, 1.419], [-2.007, 8.028, 2.838], [-6.021, 4.014, 2.838], [2.007, 4.014, 2.838], [2.007, 8.028, 2.838], [-2.007, 4.014, 2.838], [0.0, 4.014, 4.257], [0.0, 8.028, 4.257], [-4.014, 4.014, 4.257], [-4.014, 8.028, 4.257], [0.0, 0.0, 4.257], [0.012, 6.022, 5.686], [-3.994, 2.001, 5.676], [-4.01, 6.022, 5.668], [-4.021, 10.039, 5.677], [-0.004, 2.006, 5.687], [-1.999, 10.029, 7.069], [-6.012, 6.028, 7.091], [-2.006, 6.016, 7.09], [2.015, 6.035, 7.127], [-2.003, 1.989, 7.131], [-2.034, 8.032, 8.49], [-5.969, 4.004, 8.476], [-2.007, 4.021, 8.524], [-5.999, 8.024, 8.528], [2.015, 8.023, 8.588], [-0.071, 8.04, 9.947], [0.01, 4.02, 9.92], [-7.927, 3.99, 9.926], [-4.006, 3.998, 9.956], [-3.999, 8.038, 9.967], [-0.021, 6.011, 11.363], [0.054, 2.007, 11.312], [-0.016, 10.042, 11.392], [-4.0, 6.012, 11.394], [-3.96, 10.035, 11.392], [2.002, 6.788, 12.612], [-1.94, 1.297, 12.609], [-2.015, 5.678, 12.797], [-6.005, 6.354, 12.767], [-1.983, 10.01, 12.957], [-5.692, 8.671, 14.129], [-2.386, 3.352, 14.162], [-1.302, 7.81, 14.229], [-6.711, 4.21, 14.201], [0.726, 6.38, 15.285], [-0.745, 1.644, 15.225], [0.304, 9.379, 15.375], [-4.384, 10.705, 15.284], [-3.469, 8.171, 15.434], [-4.563, 3.903, 15.435], [-6.211, 6.537, 15.396], [-1.879, 5.503, 15.431], [-4.052, 6.058, 16.856], [0.032, 4.062, 16.648], [-2.051, 10.06, 16.887], [2.026, 8.047, 16.924], [-3.065, 8.083, 18.314], [-6.065, 7.115, 18.22], [1.035, 6.003, 18.242], [-1.968, 4.981, 18.194], [-5.032, 4.01, 18.242], [-4.062, 10.963, 18.286], [-1.013, 2.118, 18.141], [-0.021, 9.06, 18.241], [-3.016, 3.044, 19.608], [-7.048, 5.062, 19.596], [-1.022, 7.01, 19.532], [-5.06, 9.009, 19.833]]}}, {"contact_face": "(100)", "contact_strains_percent": [-6.9, -6.9], "area_angstrom2": 64.4, "formula": "Al32As36Au16Ga32", "electron_barrier_eV": 1.25, "hole_barrier_eV": 0.74, "interface_energy_J_per_m2": 0.49, "k_mesh": [4, 4, 1], "largest_force_eV_per_angstrom": 0.026, "relaxation_settled": true, "thickest_mixed_layer_angstrom": 0.0, "contact_atoms": 48, "contact_atoms_over_3.6_angstrom_from_the_semiconductors": 40, "structure_from_the_learned_potential": {"lattice_angstrom": [[8.028, 0.0, 0.0], [0.0, 8.028, 0.0], [-1.988, 2.029, 38.961]], "species": ["Au", "Au", "Au", "Au", "Ga", "Ga", "Ga", "Ga", "As", "As", "As", "As", "Al", "Al", "Al", "Al", "As", "As", "As", "As", "Al", "Al", "Al", "Al", "As", "As", "As", "As", "Al", "Al", "Al", "Al", "As", "As", "As", "As", "Al", "Al", "Al", "Al", "As", "As", "As", "As", "Al", "Al", "Al", "Al", "As", "As", "As", "As", "Al", "Al", "Al", "Al", "As", "As", "As", "As", "Al", "Al", "Al", "Al", "As", "As", "As", "As", "Al", "Al", "Al", "Al", "As", "As", "As", "As", "Ga", "Ga", "Ga", "Ga", "Au", "Au", "Au", "Au", "Ga", "Ga", "Ga", "Ga", "Ga", "Ga", "Ga", "Ga", "Au", "Au", "Au", "Au", "Ga", "Ga", "Ga", "Ga", "Ga", "Ga", "Ga", "Ga", "Au", "Au", "Au", "Au", "Ga", "Ga", "Ga", "Ga", "Ga", "Ga", "Ga", "Ga"], "cartesian_positions_angstrom": [[6.014, 8.023, -14.41], [2.0, 8.023, -14.41], [6.014, 4.009, -14.41], [2.0, 4.009, -14.41], [4.004, 8.026, -12.807], [4.004, 4.012, -12.807], [8.018, 8.026, -12.807], [8.018, 4.012, -12.807], [4.014, 6.019, -11.372], [8.028, 6.019, -11.373], [4.014, 2.005, -11.373], [8.028, 2.005, -11.373], [6.021, 6.02, -9.955], [6.021, 2.006, -9.955], [2.007, 2.007, -9.955], [2.007, 6.02, -9.955], [6.019, 8.027, -8.527], [6.02, 4.012, -8.527], [2.006, 8.027, -8.527], [2.006, 4.013, -8.527], [8.027, 4.014, -7.104], [8.027, -0.0, -7.104], [4.013, 4.014, -7.104], [4.013, -0.0, -7.104], [4.014, 6.02, -5.678], [4.014, 2.006, -5.679], [8.028, 6.02, -5.679], [8.028, 2.006, -5.679], [6.021, 2.007, -4.257], [6.021, 6.021, -4.257], [2.007, 2.007, -4.257], [2.007, 6.021, -4.257], [6.021, 4.014, -2.838], [6.021, 0.0, -2.838], [2.007, 4.014, -2.838], [2.007, 0.0, -2.838], [0.0, 0.0, -1.419], [0.0, 4.014, -1.419], [4.014, 0.0, -1.419], [4.014, 4.014, -1.419], [0.0, 2.007, 0.0], [0.0, 6.021, 0.0], [4.014, 2.007, 0.0], [4.014, 6.021, 0.0], [2.007, 6.021, 1.419], [2.007, 2.007, 1.419], [6.021, 6.021, 1.419], [6.021, 2.007, 1.419], [2.007, 0.0, 2.838], [2.007, 4.014, 2.838], [6.021, 0.0, 2.838], [6.021, 4.014, 2.838], [4.014, 4.014, 4.257], [4.014, 0.0, 4.257], [8.028, 4.014, 4.257], [8.028, 0.0, 4.257], [4.014, 6.02, 5.678], [4.014, 2.007, 5.678], [8.028, 6.02, 5.679], [8.028, 2.006, 5.679], [2.007, 2.007, 7.102], [2.008, 6.021, 7.102], [6.02, 6.021, 7.102], [6.02, 2.007, 7.102], [6.022, 4.013, 8.526], [2.007, 4.013, 8.526], [2.007, 8.027, 8.526], [6.022, 8.027, 8.526], [4.015, 4.014, 9.952], [4.015, 8.027, 9.952], [0.001, 4.014, 9.953], [0.001, 8.027, 9.953], [4.013, 2.006, 11.37], [-0.001, 2.006, 11.371], [4.013, 6.019, 11.371], [-0.001, 6.019, 11.372], [2.005, 2.018, 12.803], [2.005, 6.032, 12.803], [6.018, 6.032, 12.803], [6.018, 2.018, 12.803], [2.013, 0.007, 14.405], [6.027, 0.007, 14.405], [2.013, 4.021, 14.405], [6.027, 4.021, 14.405], [4.019, 0.013, 16.082], [2.014, 2.014, 16.059], [4.019, 4.027, 16.082], [2.014, 6.027, 16.059], [0.005, 0.013, 16.082], [6.027, 2.014, 16.059], [0.005, 4.027, 16.082], [6.027, 6.027, 16.059], [0.007, 6.035, 17.787], [0.007, 2.021, 17.787], [4.021, 6.035, 17.787], [4.021, 2.021, 17.787], [2.014, 6.037, 19.477], [0.007, 0.015, 19.475], [2.014, 2.023, 19.477], [0.007, 4.029, 19.475], [6.027, 6.037, 19.477], [4.021, 0.015, 19.475], [6.027, 2.023, 19.477], [4.021, 4.029, 19.475], [6.028, 4.029, 21.166], [6.028, 0.015, 21.166], [2.014, 4.029, 21.166], [2.014, 0.015, 21.166], [0.008, 4.032, 22.871], [6.033, 6.037, 22.893], [0.008, 0.018, 22.871], [6.033, 2.023, 22.893], [4.022, 4.032, 22.871], [2.019, 6.037, 22.893], [4.022, 0.018, 22.871], [2.019, 2.023, 22.893]]}, "structure_relaxed_in_r2scan": {"lattice_angstrom": [[8.028, 0.0, 0.0], [0.0, 8.028, 0.0], [-1.993, 2.025, 38.888]], "species": ["Au", "Au", "Au", "Au", "Ga", "Ga", "Ga", "Ga", "As", "As", "As", "As", "Al", "Al", "Al", "Al", "As", "As", "As", "As", "Al", "Al", "Al", "Al", "As", "As", "As", "As", "Al", "Al", "Al", "Al", "As", "As", "As", "As", "Al", "Al", "Al", "Al", "As", "As", "As", "As", "Al", "Al", "Al", "Al", "As", "As", "As", "As", "Al", "Al", "Al", "Al", "As", "As", "As", "As", "Al", "Al", "Al", "Al", "As", "As", "As", "As", "Al", "Al", "Al", "Al", "As", "As", "As", "As", "Ga", "Ga", "Ga", "Ga", "Au", "Au", "Au", "Au", "Ga", "Ga", "Ga", "Ga", "Ga", "Ga", "Ga", "Ga", "Au", "Au", "Au", "Au", "Ga", "Ga", "Ga", "Ga", "Ga", "Ga", "Ga", "Ga", "Au", "Au", "Au", "Au", "Ga", "Ga", "Ga", "Ga", "Ga", "Ga", "Ga", "Ga"], "cartesian_positions_angstrom": [[6.016, 8.025, -14.373], [2.003, 8.025, -14.373], [6.016, 4.011, -14.373], [2.003, 4.011, -14.373], [4.009, 8.026, -12.8], [4.009, 4.013, -12.8], [8.023, 8.026, -12.8], [8.023, 4.013, -12.8], [4.011, 6.02, -11.384], [8.025, 6.02, -11.384], [4.011, 2.006, -11.384], [8.025, 2.006, -11.384], [6.019, 6.02, -9.968], [6.019, 2.006, -9.968], [2.005, 2.006, -9.968], [2.005, 6.02, -9.968], [6.02, 8.027, -8.54], [6.02, 4.013, -8.54], [2.006, 8.027, -8.54], [2.006, 4.013, -8.54], [8.027, 4.013, -7.111], [8.027, -0.0, -7.111], [4.013, 4.013, -7.111], [4.013, -0.0, -7.111], [4.013, 6.02, -5.684], [4.013, 2.007, -5.684], [8.027, 6.02, -5.684], [8.027, 2.007, -5.684], [6.021, 2.007, -4.257], [6.021, 6.021, -4.257], [2.007, 2.007, -4.257], [2.007, 6.021, -4.257], [6.021, 4.014, -2.838], [6.021, 0.0, -2.838], [2.007, 4.014, -2.838], [2.007, 0.0, -2.838], [0.0, 0.0, -1.419], [0.0, 4.014, -1.419], [4.014, 0.0, -1.419], [4.014, 4.014, -1.419], [0.0, 2.007, 0.0], [0.0, 6.021, 0.0], [4.014, 2.007, 0.0], [4.014, 6.021, 0.0], [2.007, 6.021, 1.419], [2.007, 2.007, 1.419], [6.021, 6.021, 1.419], [6.021, 2.007, 1.419], [2.007, 0.0, 2.838], [2.007, 4.014, 2.838], [6.021, 0.0, 2.838], [6.021, 4.014, 2.838], [4.014, 4.014, 4.257], [4.014, 0.0, 4.257], [8.028, 4.014, 4.257], [8.028, 0.0, 4.257], [4.014, 6.021, 5.686], [4.014, 2.007, 5.686], [8.028, 6.021, 5.686], [8.028, 2.007, 5.686], [2.008, 2.008, 7.115], [2.008, 6.022, 7.115], [6.021, 6.022, 7.115], [6.021, 2.008, 7.115], [6.022, 4.016, 8.545], [2.008, 4.016, 8.545], [2.008, 8.029, 8.545], [6.022, 8.029, 8.545], [4.015, 4.017, 9.976], [4.015, 8.031, 9.976], [0.001, 4.017, 9.976], [0.001, 8.031, 9.976], [4.015, 2.011, 11.395], [0.001, 2.011, 11.395], [4.015, 6.025, 11.395], [0.001, 6.025, 11.395], [2.008, 2.015, 12.815], [2.008, 6.029, 12.815], [6.022, 6.029, 12.815], [6.022, 2.015, 12.815], [2.013, 0.008, 14.393], [6.027, 0.008, 14.393], [2.013, 4.022, 14.393], [6.027, 4.022, 14.393], [4.02, 0.012, 16.079], [2.014, 2.017, 16.07], [4.02, 4.026, 16.079], [2.014, 6.03, 16.07], [0.007, 0.012, 16.079], [6.028, 2.017, 16.07], [0.007, 4.026, 16.079], [6.028, 6.03, 16.07], [0.008, 6.034, 17.761], [0.008, 2.021, 17.761], [4.022, 6.034, 17.761], [4.022, 2.021, 17.761], [2.015, 6.035, 19.459], [0.008, 0.014, 19.459], [2.015, 2.021, 19.459], [0.008, 4.028, 19.459], [6.029, 6.035, 19.459], [4.021, 0.014, 19.459], [6.029, 2.021, 19.459], [4.021, 4.028, 19.459], [6.028, 4.028, 21.156], [6.028, 0.014, 21.156], [2.015, 4.028, 21.156], [2.015, 0.014, 21.156], [0.008, 4.029, 22.835], [6.03, 6.035, 22.844], [0.008, 0.016, 22.835], [6.03, 2.022, 22.844], [4.022, 4.03, 22.835], [2.016, 6.035, 22.844], [4.022, 0.016, 22.835], [2.016, 2.022, 22.844]]}}, {"contact_face": "(110)", "contact_strains_percent": [-1.3, -6.9], "area_angstrom2": 96.7, "formula": "Al48As51Au23Ga45", "electron_barrier_eV": 0.94, "hole_barrier_eV": 1.05, "interface_energy_J_per_m2": 0.74, "rough_electron_barriers_at_the_semiconductors_upper_and_lower_faces_from_the_field_in_its_middle_eV": [0.68, 1.2], "k_mesh": [4, 2, 1], "largest_force_eV_per_angstrom": 0.085, "relaxation_settled": true, "thickest_mixed_layer_angstrom": 0.0, "contact_atoms": 68, "contact_atoms_over_3.6_angstrom_from_the_semiconductors": 51, "structure_from_the_learned_potential": {"lattice_angstrom": [[8.028, 0.0, 0.0], [0.0, 12.041, 0.0], [3.946, -4.513, 36.995]], "species": ["Ga", "Ga", "Ga", "Au", "Ga", "Ga", "Ga", "Au", "Au", "Ga", "Ga", "Au", "Ga", "Ga", "Ga", "Au", "Ga", "Ga", "Au", "Au", "Ga", "Ga", "Au", "As", "As", "As", "Al", "Al", "Al", "Al", "Al", "Al", "As", "As", "As", "As", "As", "As", "Al", "Al", "Al", "Al", "Al", "Al", "As", "As", "As", "As", "As", "As", "Al", "Al", "Al", "Al", "Al", "Al", "As", "As", "As", "As", "As", "As", "Al", "Al", "Al", "Al", "Al", "Al", "As", "As", "As", "As", "As", "As", "Al", "Al", "Al", "Al", "Al", "Al", "As", "As", "As", "As", "As", "As", "Al", "Al", "Al", "Al", "Al", "Al", "As", "As", "As", "As", "As", "As", "Al", "Al", "Al", "Al", "Al", "Al", "As", "As", "As", "As", "As", "As", "Al", "Al", "Al", "Al", "Al", "Al", "As", "As", "As", "As", "As", "As", "Ga", "Ga", "Ga", "Ga", "Ga", "Ga", "Au", "Au", "Au", "Au", "Au", "Au", "Au", "Ga", "Ga", "Ga", "Ga", "Ga", "Ga", "Ga", "Ga", "Ga", "Ga", "Ga", "Ga", "Au", "Au", "Au", "Au", "Ga", "Ga", "Ga", "Ga", "Ga", "Ga", "Ga", "Ga", "Au", "Au", "Au", "Au", "Ga", "Ga", "Ga", "Ga"], "cartesian_positions_angstrom": [[2.053, 1.964, -15.121], [6.16, 1.937, -15.087], [6.153, 11.153, -14.817], [0.112, 9.417, -14.839], [2.154, 5.042, -14.733], [6.053, 5.068, -14.736], [2.089, 11.2, -14.822], [0.078, 3.578, -14.999], [4.115, 9.569, -14.696], [2.15, 7.825, -14.638], [6.06, 7.838, -14.627], [4.125, 3.395, -14.649], [0.127, 11.222, -12.95], [4.053, 11.596, -12.812], [1.732, 1.104, -12.792], [6.282, 0.904, -12.745], [0.058, 7.846, -12.597], [4.057, 7.853, -12.49], [6.031, 6.224, -12.4], [2.077, 6.215, -12.403], [0.042, 4.605, -12.518], [4.059, 4.561, -12.205], [3.916, 2.052, -11.807], [8.034, 2.402, -11.34], [4.011, 9.862, -11.105], [0.009, 9.77, -11.056], [5.82, 2.019, -10.124], [2.159, 2.091, -10.019], [1.372, 6.05, -9.956], [6.672, 6.032, -9.948], [6.007, 9.973, -9.729], [2.022, 9.976, -9.717], [6.007, 4.012, -8.633], [6.009, 0.072, -8.555], [2.023, 4.069, -8.576], [2.01, 0.078, -8.546], [6.03, 7.927, -8.445], [2.004, 7.934, -8.434], [8.014, 3.978, -7.165], [4.029, 4.047, -7.155], [8.02, 0.052, -7.115], [4.014, 0.03, -7.097], [4.019, 7.966, -7.057], [8.027, 8.014, -7.026], [4.015, 2.04, -5.696], [4.018, 5.985, -5.65], [4.014, 10.034, -5.699], [8.026, 2.023, -5.676], [8.024, 5.972, -5.678], [8.026, 10.068, -5.686], [6.021, 10.034, -4.257], [6.021, 2.007, -4.257], [6.021, 6.021, -4.257], [2.007, 10.034, -4.257], [2.007, 2.007, -4.257], [2.007, 6.021, -4.257], [6.021, 0.0, -2.838], [6.021, 4.014, -2.838], [6.021, 8.028, -2.838], [2.007, 12.041, -2.838], [2.007, 4.014, -2.838], [2.007, 8.028, -2.838], [0.0, 8.028, -1.419], [0.0, 0.0, -1.419], [0.0, 4.014, -1.419], [4.014, 8.028, -1.419], [4.014, 0.0, -1.419], [4.014, 4.014, -1.419], [0.0, 10.034, 0.0], [0.0, 2.007, 0.0], [0.0, 6.021, 0.0], [4.014, 10.034, 0.0], [4.014, 2.007, 0.0], [4.014, 6.021, 0.0], [2.007, 6.021, 1.419], [2.007, 10.034, 1.419], [2.007, 2.007, 1.419], [6.021, 6.021, 1.419], [6.021, 10.034, 1.419], [6.021, 2.007, 1.419], [2.007, 8.028, 2.838], [2.007, 0.0, 2.838], [2.007, 4.014, 2.838], [6.021, 8.028, 2.838], [6.021, 0.0, 2.838], [6.021, 4.014, 2.838], [4.014, 4.014, 4.257], [4.014, 8.028, 4.257], [4.014, 0.0, 4.257], [8.028, 4.014, 4.257], [8.028, 8.028, 4.257], [8.028, 0.0, 4.257], [4.013, 6.009, 5.672], [4.014, 10.053, 5.673], [4.013, 1.998, 5.708], [8.028, 6.009, 5.672], [8.028, 10.053, 5.672], [8.028, 1.998, 5.708], [6.021, 5.996, 7.078], [2.006, 6.002, 7.079], [2.007, 10.074, 7.08], [6.022, 10.073, 7.08], [2.006, 1.985, 7.138], [6.021, 1.992, 7.138], [6.024, 8.039, 8.42], [2.005, 8.046, 8.43], [2.007, 4.01, 8.55], [6.021, 4.01, 8.559], [2.008, 12.022, 8.619], [6.023, 12.028, 8.613], [8.024, 8.058, 9.808], [4.019, 8.053, 9.798], [4.008, 4.01, 9.974], [0.006, 4.012, 9.975], [4.019, 12.006, 10.056], [-0.002, 12.006, 10.058], [0.005, 6.108, 11.271], [4.004, 6.108, 11.265], [4.029, 9.915, 11.406], [-0.012, 9.922, 11.422], [4.01, 2.018, 11.458], [0.009, 2.018, 11.458], [6.018, 9.128, 12.603], [2.004, 6.566, 12.613], [6.014, 6.528, 12.622], [2.013, 9.241, 12.712], [6.023, 2.29, 12.842], [2.009, 2.245, 12.894], [2.026, 4.563, 14.133], [6.014, 4.545, 14.13], [2.022, 11.34, 14.151], [6.017, 8.135, 14.977], [2.01, 7.751, 15.039], [6.051, 1.815, 15.331], [1.999, 1.891, 15.454], [4.088, 0.263, 15.35], [7.98, 0.212, 15.413], [7.899, 6.239, 15.308], [4.139, 6.222, 15.304], [3.899, 9.611, 15.265], [0.116, 9.603, 15.313], [4.043, 3.472, 15.552], [-0.011, 3.516, 15.544], [2.004, 3.342, 17.77], [2.02, 9.244, 17.502], [6.052, 3.27, 17.748], [6.021, 9.306, 17.48], [0.012, 10.889, 17.72], [-0.019, 4.975, 17.697], [4.011, 10.93, 17.601], [4.059, 4.948, 17.685], [6.056, 0.517, 17.691], [6.022, 6.629, 17.487], [1.977, 0.543, 17.718], [2.025, 6.546, 17.52], [0.035, 0.254, 19.986], [0.003, 6.337, 19.914], [4.019, 0.399, 19.757], [4.029, 6.301, 19.903], [6.016, 7.919, 19.8], [6.09, 1.918, 20.024], [2.026, 7.902, 19.819], [1.98, 1.967, 20.029], [4.019, 9.571, 19.815], [4.056, 3.524, 19.943], [0.012, 9.54, 19.965], [-0.001, 3.622, 20.022]]}, "structure_relaxed_in_r2scan": {"lattice_angstrom": [[8.028, 0.0, 0.0], [0.0, 12.041, 0.0], [3.944, -4.49, 36.979]], "species": ["Ga", "Ga", "Ga", "Au", "Ga", "Ga", "Ga", "Au", "Au", "Ga", "Ga", "Au", "Ga", "Ga", "Ga", "Au", "Ga", "Ga", "Au", "Au", "Ga", "Ga", "Au", "As", "As", "As", "Al", "Al", "Al", "Al", "Al", "Al", "As", "As", "As", "As", "As", "As", "Al", "Al", "Al", "Al", "Al", "Al", "As", "As", "As", "As", "As", "As", "Al", "Al", "Al", "Al", "Al", "Al", "As", "As", "As", "As", "As", "As", "Al", "Al", "Al", "Al", "Al", "Al", "As", "As", "As", "As", "As", "As", "Al", "Al", "Al", "Al", "Al", "Al", "As", "As", "As", "As", "As", "As", "Al", "Al", "Al", "Al", "Al", "Al", "As", "As", "As", "As", "As", "As", "Al", "Al", "Al", "Al", "Al", "Al", "As", "As", "As", "As", "As", "As", "Al", "Al", "Al", "Al", "Al", "Al", "As", "As", "As", "As", "As", "As", "Ga", "Ga", "Ga", "Ga", "Ga", "Ga", "Au", "Au", "Au", "Au", "Au", "Au", "Au", "Ga", "Ga", "Ga", "Ga", "Ga", "Ga", "Ga", "Ga", "Ga", "Ga", "Ga", "Ga", "Au", "Au", "Au", "Au", "Ga", "Ga", "Ga", "Ga", "Ga", "Ga", "Ga", "Ga", "Au", "Au", "Au", "Au", "Ga", "Ga", "Ga", "Ga"], "cartesian_positions_angstrom": [[2.025, 1.985, -15.145], [6.168, 1.948, -15.128], [6.148, 11.127, -14.821], [0.145, 9.381, -14.872], [2.175, 5.058, -14.711], [6.022, 5.082, -14.713], [2.101, 11.197, -14.773], [0.067, 3.643, -15.034], [4.125, 9.551, -14.685], [2.175, 7.784, -14.616], [6.07, 7.821, -14.626], [4.123, 3.372, -14.555], [0.118, 11.319, -13.034], [4.011, 11.636, -12.836], [1.796, 1.219, -12.814], [6.2, 0.928, -12.777], [0.068, 7.81, -12.619], [4.064, 7.812, -12.502], [6.042, 6.2, -12.349], [2.082, 6.177, -12.34], [0.039, 4.588, -12.539], [4.059, 4.512, -12.138], [3.927, 2.008, -11.654], [8.016, 2.393, -11.373], [4.023, 9.855, -11.166], [0.003, 9.798, -11.166], [5.875, 2.042, -10.082], [2.086, 2.094, -9.992], [1.346, 6.031, -9.903], [6.716, 6.019, -9.897], [6.021, 9.986, -9.775], [2.015, 9.981, -9.782], [6.012, 4.018, -8.583], [6.023, 0.066, -8.557], [2.022, 4.06, -8.537], [2.004, 0.062, -8.554], [6.026, 7.944, -8.46], [2.012, 7.953, -8.453], [8.018, 3.977, -7.14], [4.03, 4.043, -7.135], [8.024, 0.033, -7.114], [4.017, 0.026, -7.114], [4.021, 7.989, -7.069], [8.03, 8.023, -7.049], [4.015, 2.03, -5.688], [4.017, 6.002, -5.652], [4.014, 10.042, -5.692], [8.027, 2.01, -5.666], [8.025, 5.985, -5.674], [8.027, 10.06, -5.677], [6.021, 10.034, -4.257], [6.021, 2.007, -4.257], [6.021, 6.021, -4.257], [2.007, 10.034, -4.257], [2.007, 2.007, -4.257], [2.007, 6.021, -4.257], [6.021, 0.0, -2.838], [6.021, 4.014, -2.838], [6.021, 8.028, -2.838], [2.007, 12.041, -2.838], [2.007, 4.014, -2.838], [2.007, 8.028, -2.838], [0.0, 8.028, -1.419], [0.0, 0.0, -1.419], [0.0, 4.014, -1.419], [4.014, 8.028, -1.419], [4.014, 0.0, -1.419], [4.014, 4.014, -1.419], [0.0, 10.034, 0.0], [0.0, 2.007, 0.0], [0.0, 6.021, 0.0], [4.014, 10.034, 0.0], [4.014, 2.007, 0.0], [4.014, 6.021, 0.0], [2.007, 6.021, 1.419], [2.007, 10.034, 1.419], [2.007, 2.007, 1.419], [6.021, 6.021, 1.419], [6.021, 10.034, 1.419], [6.021, 2.007, 1.419], [2.007, 8.028, 2.838], [2.007, 0.0, 2.838], [2.007, 4.014, 2.838], [6.021, 8.028, 2.838], [6.021, 0.0, 2.838], [6.021, 4.014, 2.838], [4.014, 4.014, 4.257], [4.014, 8.028, 4.257], [4.014, 0.0, 4.257], [8.028, 4.014, 4.257], [8.028, 8.028, 4.257], [8.028, 0.0, 4.257], [4.014, 6.01, 5.674], [4.014, 10.052, 5.676], [4.015, 2.0, 5.708], [8.03, 6.009, 5.673], [8.03, 10.052, 5.675], [8.027, 2.0, 5.708], [6.023, 5.991, 7.083], [2.007, 6.005, 7.087], [2.008, 10.069, 7.09], [6.023, 10.068, 7.088], [2.008, 1.988, 7.142], [6.021, 1.995, 7.145], [6.027, 8.031, 8.424], [2.008, 8.044, 8.441], [2.008, 4.011, 8.549], [6.022, 4.011, 8.569], [2.008, 12.026, 8.615], [6.024, 12.03, 8.608], [8.023, 8.058, 9.827], [4.027, 8.05, 9.818], [4.004, 4.02, 9.988], [0.013, 4.017, 9.989], [4.02, 12.0, 10.055], [-0.002, 12.004, 10.057], [0.022, 6.102, 11.283], [3.999, 6.103, 11.288], [4.034, 9.92, 11.406], [-0.02, 9.933, 11.421], [4.007, 2.02, 11.456], [0.013, 2.02, 11.465], [6.018, 9.134, 12.65], [2.008, 6.593, 12.66], [6.028, 6.539, 12.617], [2.011, 9.254, 12.7], [6.021, 2.226, 12.854], [2.014, 2.157, 12.915], [2.035, 4.536, 14.13], [6.026, 4.545, 14.123], [1.987, 11.341, 14.129], [6.017, 8.142, 15.021], [1.999, 7.835, 15.089], [6.04, 1.802, 15.331], [2.002, 1.866, 15.471], [4.105, 0.223, 15.28], [7.958, 0.198, 15.42], [7.922, 6.233, 15.292], [4.116, 6.243, 15.284], [3.93, 9.661, 15.243], [0.073, 9.664, 15.306], [4.046, 3.47, 15.513], [-0.013, 3.493, 15.531], [2.003, 3.322, 17.751], [2.018, 9.257, 17.475], [6.043, 3.251, 17.708], [6.034, 9.297, 17.532], [0.013, 10.882, 17.714], [-0.018, 4.967, 17.648], [4.021, 10.906, 17.577], [4.047, 4.954, 17.618], [6.054, 0.503, 17.69], [6.017, 6.636, 17.488], [1.99, 0.515, 17.717], [2.021, 6.554, 17.565], [0.032, 0.233, 19.98], [0.01, 6.335, 19.871], [4.013, 0.421, 19.68], [4.013, 6.304, 19.888], [6.021, 7.901, 19.844], [6.089, 1.916, 20.01], [2.018, 7.924, 19.826], [1.976, 1.969, 20.017], [4.035, 9.581, 19.828], [4.055, 3.52, 19.879], [0.002, 9.567, 19.996], [-0.002, 3.627, 20.017]]}}, {"contact_face": "(110)", "contact_strains_percent": [-1.3, -6.9], "area_angstrom2": 96.7, "formula": "Al48As54Au20Ga43", "electron_barrier_eV": 1.01, "hole_barrier_eV": 0.99, "interface_energy_J_per_m2": 0.79, "k_mesh": [6, 2, 1], "largest_force_eV_per_angstrom": 0.081, "relaxation_settled": true, "thickest_mixed_layer_angstrom": 0.0, "contact_atoms": 63, "contact_atoms_over_3.6_angstrom_from_the_semiconductors": 48, "structure_from_the_learned_potential": {"lattice_angstrom": [[4.014, 4.014, 0.0], [-12.041, 12.041, 0.0], [3.141, -3.633, 37.095]], "species": ["Ga", "Ga", "Ga", "Au", "Ga", "Ga", "Au", "Ga", "Au", "Ga", "Au", "Au", "Ga", "Ga", "Ga", "Ga", "Ga", "Ga", "As", "As", "As", "As", "As", "As", "Al", "Al", "Al", "Al", "Al", "Al", "As", "As", "As", "As", "As", "As", "Al", "Al", "Al", "Al", "Al", "Al", "As", "As", "As", "As", "As", "As", "Al", "Al", "Al", "Al", "Al", "Al", "As", "As", "As", "As", "As", "As", "Al", "Al", "Al", "Al", "Al", "Al", "As", "As", "As", "As", "As", "As", "Al", "Al", "Al", "Al", "Al", "Al", "As", "As", "As", "As", "As", "As", "Al", "Al", "Al", "Al", "Al", "Al", "As", "As", "As", "As", "As", "As", "Al", "Al", "Al", "Al", "Al", "Al", "As", "As", "As", "As", "As", "As", "Al", "Al", "Al", "Al", "Al", "Al", "As", "As", "As", "As", "As", "As", "Ga", "Ga", "Ga", "Ga", "Ga", "Ga", "Au", "Ga", "Au", "Au", "Au", "Ga", "Ga", "Ga", "Ga", "Au", "Ga", "Ga", "Ga", "Au", "Au", "Au", "Au", "Au", "Ga", "Ga", "Ga", "Ga", "Ga", "Ga", "Ga", "Ga", "Au", "Au", "Au", "Au", "Au", "Ga", "Ga", "Ga", "Ga", "Ga", "Ga", "Ga", "Ga"], "cartesian_positions_angstrom": [[-0.231, 5.044, -15.305], [-11.347, 11.624, -14.877], [-3.357, 7.762, -15.006], [-0.802, 7.527, -15.127], [-8.475, 8.878, -14.9], [-5.402, 5.995, -14.942], [-7.006, 13.074, -14.9], [-6.494, 10.551, -14.881], [-3.934, 10.343, -14.812], [-9.606, 13.588, -14.534], [2.071, 4.128, -14.558], [-2.008, 3.292, -14.537], [-0.014, 3.896, -12.903], [-8.07, 12.194, -12.767], [3.759, 4.091, -12.61], [-4.675, 7.971, -12.763], [-7.179, 8.009, -12.75], [-3.816, 3.901, -12.819], [-8.031, 10.076, -11.473], [-3.985, 10.016, -11.445], [-0.004, 2.058, -11.273], [-0.019, 5.917, -11.403], [-3.986, 5.945, -11.439], [-8.039, 14.114, -11.242], [-6.004, 10.107, -10.021], [-9.978, 10.058, -9.933], [-1.987, 9.94, -10.001], [1.95, 6.018, -9.922], [1.998, 2.019, -9.838], [-2.017, 6.004, -9.97], [-6.017, 8.023, -8.64], [-5.997, 12.057, -8.535], [-10.017, 12.036, -8.483], [-2.039, 4.014, -8.522], [1.998, 4.037, -8.473], [-2.016, 7.991, -8.527], [-7.986, 8.019, -7.134], [-4.044, 8.028, -7.136], [-7.996, 12.041, -7.084], [-12.038, 12.04, -7.069], [-0.031, 4.02, -7.086], [-0.021, 8.031, -7.089], [-8.017, 10.019, -5.691], [-8.025, 14.044, -5.671], [-4.023, 6.031, -5.688], [-4.013, 10.03, -5.7], [-0.0, 2.013, -5.674], [-0.006, 6.024, -5.673], [-6.021, 6.021, -4.257], [-6.021, 10.034, -4.257], [-2.007, 2.007, -4.257], [-2.007, 6.021, -4.257], [-10.034, 10.034, -4.257], [2.007, 2.007, -4.257], [-6.021, 8.028, -2.838], [-6.021, 12.041, -2.838], [-2.007, 4.014, -2.838], [-2.007, 8.028, -2.838], [-10.034, 12.041, -2.838], [2.007, 4.014, -2.838], [-4.014, 4.014, -1.419], [-4.014, 8.028, -1.419], [0.0, 0.0, -1.419], [0.0, 4.014, -1.419], [-8.028, 8.028, -1.419], [-8.028, 12.041, -1.419], [-4.014, 6.021, 0.0], [-4.014, 10.034, 0.0], [0.0, 2.007, 0.0], [0.0, 6.021, 0.0], [-8.028, 10.034, 0.0], [-8.028, 14.048, 0.0], [-2.007, 2.007, 1.419], [-2.007, 6.021, 1.419], [-10.034, 10.034, 1.419], [2.007, 2.007, 1.419], [-6.021, 6.021, 1.419], [-6.021, 10.034, 1.419], [-2.007, 4.014, 2.838], [-2.007, 8.028, 2.838], [-10.034, 12.041, 2.838], [2.007, 4.014, 2.838], [-6.021, 8.028, 2.838], [-6.021, 12.041, 2.838], [0.0, 0.0, 4.257], [0.0, 4.014, 4.257], [-8.028, 8.028, 4.257], [-8.028, 12.041, 4.257], [-4.014, 4.014, 4.257], [-4.014, 8.028, 4.257], [0.02, 2.007, 5.681], [0.026, 6.016, 5.684], [-8.047, 10.042, 5.687], [-8.023, 14.048, 5.687], [-4.021, 6.016, 5.678], [-4.036, 10.037, 5.674], [-1.996, 5.98, 7.076], [-2.031, 10.032, 7.08], [-1.974, 2.011, 7.11], [-10.022, 14.034, 7.116], [-6.042, 10.055, 7.098], [-10.045, 10.062, 7.127], [-2.027, 7.997, 8.46], [2.069, 4.006, 8.523], [-6.069, 8.035, 8.503], [-1.95, 4.003, 8.556], [-6.051, 12.061, 8.544], [-10.044, 12.057, 8.599], [-0.029, 7.996, 9.864], [0.109, 4.017, 9.962], [-4.036, 7.988, 9.862], [-8.062, 8.083, 9.952], [-0.016, 0.016, 10.044], [-8.024, 12.08, 10.009], [-4.04, 10.003, 11.246], [-4.065, 5.97, 11.264], [0.012, 2.051, 11.443], [0.071, 6.044, 11.357], [-8.093, 10.079, 11.434], [-7.973, 14.055, 11.514], [-1.981, 2.942, 12.717], [-2.013, 5.539, 12.58], [-6.003, 9.922, 12.724], [-2.052, 9.78, 12.686], [2.024, 1.79, 12.823], [-10.014, 10.12, 13.066], [0.87, 5.19, 14.31], [-6.721, 7.931, 14.111], [-5.292, 11.848, 14.286], [-2.627, 7.713, 14.081], [-10.152, 12.122, 14.767], [-4.304, 9.489, 15.031], [-4.628, 6.292, 14.889], [-1.653, 5.668, 15.325], [-7.586, 11.857, 15.335], [-1.152, 3.086, 15.318], [-0.642, 0.52, 15.116], [1.382, 2.714, 15.165], [-9.107, 9.843, 15.841], [-5.914, 7.86, 16.562], [-3.769, 9.736, 17.654], [-6.701, 12.783, 17.699], [2.337, 3.658, 17.452], [-0.923, 6.52, 17.721], [-2.321, 2.196, 17.57], [-5.249, 5.164, 17.465], [-8.205, 8.249, 17.932], [-11.156, 11.295, 17.37], [-3.389, 7.161, 17.707], [-6.395, 10.207, 17.789], [-9.25, 13.167, 17.313], [-0.225, 4.039, 17.58], [-3.848, 3.962, 15.539], [-7.308, 9.26, 20.164], [-10.156, 12.262, 19.657], [-1.258, 3.157, 19.831], [-4.387, 6.058, 19.86], [-1.811, 5.679, 20.034], [-4.81, 8.624, 19.888], [-7.62, 11.805, 19.991], [1.33, 2.782, 19.793], [-6.912, 6.608, 20.061], [-9.882, 9.81, 20.374], [-0.646, 0.634, 19.656], [-3.83, 3.565, 19.871]]}, "structure_relaxed_in_r2scan": {"lattice_angstrom": [[4.014, 4.014, 0.0], [-12.041, 12.041, 0.0], [3.082, -3.623, 37.027]], "species": ["Ga", "Ga", "Ga", "Au", "Ga", "Ga", "Au", "Ga", "Au", "Ga", "Au", "Au", "Ga", "Ga", "Ga", "Ga", "Ga", "Ga", "As", "As", "As", "As", "As", "As", "Al", "Al", "Al", "Al", "Al", "Al", "As", "As", "As", "As", "As", "As", "Al", "Al", "Al", "Al", "Al", "Al", "As", "As", "As", "As", "As", "As", "Al", "Al", "Al", "Al", "Al", "Al", "As", "As", "As", "As", "As", "As", "Al", "Al", "Al", "Al", "Al", "Al", "As", "As", "As", "As", "As", "As", "Al", "Al", "Al", "Al", "Al", "Al", "As", "As", "As", "As", "As", "As", "Al", "Al", "Al", "Al", "Al", "Al", "As", "As", "As", "As", "As", "As", "Al", "Al", "Al", "Al", "Al", "Al", "As", "As", "As", "As", "As", "As", "Al", "Al", "Al", "Al", "Al", "Al", "As", "As", "As", "As", "As", "As", "Ga", "Ga", "Ga", "Ga", "Ga", "Ga", "Au", "Ga", "Au", "Au", "Au", "Ga", "Ga", "Ga", "Ga", "Au", "Ga", "Ga", "Ga", "Au", "Au", "Au", "Au", "Au", "Ga", "Ga", "Ga", "Ga", "Ga", "Ga", "Ga", "Ga", "Au", "Au", "Au", "Au", "Au", "Ga", "Ga", "Ga", "Ga", "Ga", "Ga", "Ga", "Ga"], "cartesian_positions_angstrom": [[-0.256, 5.008, -15.285], [-11.28, 11.683, -14.835], [-3.4, 7.773, -14.982], [-0.854, 7.499, -15.067], [-8.408, 8.939, -14.853], [-5.395, 5.984, -14.954], [-6.934, 13.158, -14.83], [-6.477, 10.621, -14.872], [-3.932, 10.378, -14.809], [-9.566, 13.644, -14.593], [2.095, 4.15, -14.537], [-2.032, 3.28, -14.518], [0.01, 3.897, -12.903], [-8.242, 12.146, -12.827], [3.763, 4.079, -12.581], [-4.692, 7.986, -12.73], [-7.18, 7.939, -12.704], [-3.808, 3.931, -12.796], [-8.05, 10.041, -11.494], [-3.982, 9.995, -11.4], [0.001, 2.063, -11.267], [-0.003, 5.921, -11.396], [-3.973, 5.964, -11.417], [-8.043, 14.07, -11.263], [-6.023, 10.1, -10.028], [-9.99, 10.037, -9.943], [-1.974, 9.942, -9.983], [1.958, 6.019, -9.919], [2.006, 2.013, -9.848], [-1.996, 6.007, -9.96], [-6.018, 8.026, -8.626], [-6.006, 12.046, -8.53], [-10.022, 12.022, -8.49], [-2.026, 4.016, -8.511], [2.005, 4.032, -8.474], [-2.003, 7.992, -8.511], [-7.991, 8.015, -7.138], [-4.04, 8.03, -7.138], [-8.005, 12.036, -7.09], [-12.035, 12.036, -7.075], [-0.02, 4.016, -7.087], [-0.008, 8.03, -7.085], [-8.02, 10.016, -5.689], [-8.026, 14.04, -5.67], [-4.022, 6.035, -5.684], [-4.013, 10.031, -5.695], [0.001, 2.008, -5.671], [-0.003, 6.022, -5.669], [-6.021, 6.021, -4.257], [-6.021, 10.034, -4.257], [-2.007, 2.007, -4.257], [-2.007, 6.021, -4.257], [-10.034, 10.034, -4.257], [2.007, 2.007, -4.257], [-6.021, 8.028, -2.838], [-6.021, 12.041, -2.838], [-2.007, 4.014, -2.838], [-2.007, 8.028, -2.838], [-10.034, 12.041, -2.838], [2.007, 4.014, -2.838], [-4.014, 4.014, -1.419], [-4.014, 8.028, -1.419], [0.0, 0.0, -1.419], [0.0, 4.014, -1.419], [-8.028, 8.028, -1.419], [-8.028, 12.041, -1.419], [-4.014, 6.021, 0.0], [-4.014, 10.034, 0.0], [0.0, 2.007, 0.0], [0.0, 6.021, 0.0], [-8.028, 10.034, 0.0], [-8.028, 14.048, 0.0], [-2.007, 2.007, 1.419], [-2.007, 6.021, 1.419], [-10.034, 10.034, 1.419], [2.007, 2.007, 1.419], [-6.021, 6.021, 1.419], [-6.021, 10.034, 1.419], [-2.007, 4.014, 2.838], [-2.007, 8.028, 2.838], [-10.034, 12.041, 2.838], [2.007, 4.014, 2.838], [-6.021, 8.028, 2.838], [-6.021, 12.041, 2.838], [0.0, 0.0, 4.257], [0.0, 4.014, 4.257], [-8.028, 8.028, 4.257], [-8.028, 12.041, 4.257], [-4.014, 4.014, 4.257], [-4.014, 8.028, 4.257], [0.014, 2.008, 5.681], [0.023, 6.018, 5.68], [-8.05, 10.041, 5.684], [-8.029, 14.048, 5.685], [-4.018, 6.017, 5.677], [-4.039, 10.038, 5.671], [-1.994, 5.984, 7.081], [-2.032, 10.043, 7.076], [-1.98, 2.014, 7.116], [-10.028, 14.038, 7.119], [-6.044, 10.056, 7.099], [-10.051, 10.064, 7.127], [-2.032, 8.011, 8.45], [2.058, 4.01, 8.523], [-6.076, 8.039, 8.502], [-1.956, 4.011, 8.554], [-6.052, 12.062, 8.533], [-10.058, 12.058, 8.59], [-0.04, 8.015, 9.864], [0.101, 4.014, 9.976], [-4.038, 7.991, 9.857], [-8.069, 8.08, 9.955], [-0.026, 0.018, 10.048], [-8.033, 12.078, 9.993], [-4.064, 10.0, 11.251], [-4.089, 5.998, 11.274], [0.01, 2.047, 11.459], [0.065, 6.066, 11.342], [-8.098, 10.078, 11.423], [-7.983, 14.046, 11.492], [-1.987, 2.939, 12.71], [-2.005, 5.481, 12.528], [-6.022, 9.892, 12.731], [-2.092, 9.944, 12.719], [2.033, 1.702, 12.829], [-10.032, 10.132, 13.041], [0.975, 5.141, 14.263], [-6.785, 7.972, 14.131], [-5.32, 11.858, 14.247], [-2.582, 7.737, 14.132], [-10.15, 12.074, 14.783], [-4.312, 9.471, 15.031], [-4.634, 6.289, 14.887], [-1.547, 5.652, 15.278], [-7.588, 11.81, 15.317], [-1.112, 3.056, 15.339], [-0.609, 0.498, 15.212], [1.408, 2.695, 15.189], [-9.034, 9.815, 15.85], [-5.87, 7.861, 16.544], [-3.754, 9.745, 17.66], [-6.682, 12.768, 17.604], [2.331, 3.642, 17.468], [-0.917, 6.505, 17.706], [-2.324, 2.174, 17.543], [-5.249, 5.128, 17.512], [-8.201, 8.243, 17.925], [-11.145, 11.28, 17.323], [-3.374, 7.176, 17.724], [-6.378, 10.208, 17.783], [-9.233, 13.148, 17.293], [-0.218, 4.018, 17.587], [-3.778, 3.999, 15.595], [-7.315, 9.291, 20.1], [-10.185, 12.233, 19.605], [-1.283, 3.131, 19.786], [-4.394, 6.085, 19.822], [-1.825, 5.657, 20.01], [-4.812, 8.67, 19.856], [-7.638, 11.828, 19.917], [1.303, 2.763, 19.743], [-6.907, 6.665, 20.026], [-9.87, 9.789, 20.338], [-0.664, 0.63, 19.65], [-3.842, 3.577, 19.862]]}}], "notes_on_the_results": {"notes": ["in cells 1, 2 and 4 the two interfaces together are rich in the semiconductor's anions, as the search could choose among a face's endings and add atoms; a real contact with fewer to draw on could have another barrier", "the search could add or remove atoms at the chemical potentials given, as if from a reservoir, and the interface energy includes what that gained; had the two crystals been their only source, with pure elements left over, the same cells would give 0.96 J/m², or less if those elements reacted in turn"]}, "run_times": ["structure search with the learned potential PET-MAD, 5 runs (116 to 167 atoms): 402 to 1,053 s each on 16 vCPUs (AMD EPYC, Intel Xeon).", "r²SCAN relaxation in our DFT code, 4 runs (116 to 167 atoms): 105 to 431 s each on 16 vCPUs (AMD EPYC).", "r²SCAN single point in our DFT code (135 atoms): 765 s on 16 vCPUs (AMD EPYC).", "r²SCAN single point in our DFT code, 2 runs (116 to 167 atoms): 204 to 264 s each on 16 vCPUs (AMD EPYC).", "r²SCAN single point in our DFT code (165 atoms): 226 s on 60 vCPUs (AMD EPYC)."]}